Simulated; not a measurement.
{"formula": "FeSi2", "space_group": "P4/mmm", "property": "dilute substitutional solute", "of": {"solute": "As"}, "method": {"name": "r²SCAN supercell, relaxed in a fixed cell and corrected for its strain", "program": "dft", "known_error": "In pure non-magnetic metals, plain r²SCAN missed 22 measured heats of solution by 0.13 eV on average and up to 0.5, 32 changes of volume by 0.6 Å³ and up to 3.8, with transition metals' the worst, and 18 bindings with a vacancy by 0.07 eV and up to 0.2, and all three heats at saturation were 0.3 to 0.7 eV too high; no compound was checked; no magnet was checked in this functional."}, "notes": ["Those differ slightly, which adds to the error of any difference between the runs, and can by itself fail a check.", "One atom of As took the place of one of Si or Fe in a ferromagnetic supercell of 54 atoms that repeats every 9.5 Å, and the atoms were relaxed in the fixed cell. Each of two unlike sites was calculated.", "The remaining notes are on the crystal's structure and ground state.", "A real form can lie above another if it is made at high pressure or temperature. DFT can also misrank two forms, as r²SCAN puts rutile above anatase, and hcp Co above bcc.", "r²SCAN puts the magnetic metals Cr, Fe and Co too low in energy beside many of their compounds, so one that has been made can seem unstable, most of all where that element is among its competing phases."], "caution": "Some of these results are doubtful; see the notes after them.", "values": {"heat_of_solution_from_its_element_eV": null, "heat_of_solution_at_saturation_eV": null, "change_of_volume_Å3_per_solute_atom": null}, "structure": {"cell": {"a": 2.684, "c": 5.102}, "sites": [["Fe", "1a", 0, 0, 0], ["Si", "2h", 0.5, 0.5, 0.2708]], "relaxed_in": "r²SCAN", "starting_structure": "a calculated one from the Materials Project"}, "ground_state": {"method": "r²SCAN", "program": "dft", "energy_above_hull_meV_per_atom": 71, "magnetic_order": "ferromagnetic", "kind_of_order_is_decided_in_this_method": false}, "notes_on_the_results": {"notes": ["With the As on Si, a check fails. It changes the moments of atoms over 5.1 Å away by up to 0.4 μB, so the supercell has left the crystal's magnetic state. So the numbers below are only as calculated, and none counts as a value.", "Its heat of solution on Si is 1.08 eV, counted from black As (space group Cmce, not its usual form). That is for the growth of the host that favours the solute most, with a chemical potential, counted from the element at 0 K, of −0.09 eV for Si, in equilibrium with solid FeSi from the Materials Project. The heat would be 5.06 eV on Fe, in the growth that favours each. So those differences needn't be site preferences. The As prefers the site of Si to that of Fe by 4.15 eV where the host is grown poorest in Si, and the site of Si to that of Fe by 3.89 eV where it is poorest in Fe. At saturation the heat on Si is 1.24 eV, with chemical potentials, counted from the elements at 0 K, of −0.16 eV for As and −0.09 eV for Si, in equilibrium with solid FeSi from the Materials Project and solid SiAs (structure by analogy). That heat depends on how stable solid SiAs really is, for which only a predicted structure was used. The higher the heat at saturation, the less dissolves.", "With the As on Si, relaxing moves the nearest atoms: 6 Si by 0.05 Å outwards on average; 4 Fe by 0.03 Å outwards. The As ends 0.03 Å off the site, and as nearest neighbours has 6 Si at 2.37 to 2.78 Å and 4 Fe at 2.39 Å. By the cell's stress and the host's bulk modulus, each atom of As would swell the crystal by 3.6 Å³, or 29% of a mean atom's volume. The As has next to no moment. It changes the crystal's net moment by +0.40 μB.", "With the As on Fe, a check fails. It changes the moments of atoms over 5.1 Å away by up to 0.6 μB, so the supercell has left the crystal's magnetic state. That bears only on a much dearer site's figure.", "No site between the atoms was calculated. Each cell was relaxed again after the As had been pushed 0.3 Å off its place, so that no symmetry could hold it. That relaxation gained 0.05 eV for the lone As on Fe, but a later run or check failed there, so the results above leave that out. A lower form may still have been missed. Zero-point motion and the entropy of vibrations are left out.", "The remaining notes are on the crystal's structure and ground state.", "The crystal lies 71 meV per atom above another structure of this formula, a measured one (COD 2106045) in space group Cmce.", "The magnetic order is undecided, since the lowest states are too close to rank with confidence. DFT often gives a metal weak moments that the real one lacks, so this one's may not be real."]}, "run_times": {"this_property": ["Choice of a supercell: 2 s on 16 vCPUs (Intel Xeon).", "r²SCAN single point, 3 runs (3 atoms, 3,888 k-points, spin-polarised): 10 to 13 s each on 4 vCPUs, summing to 35 s.", "r²SCAN single point, 3 runs (54 atoms, 6×6×6 k-mesh, spin-polarised): 81 s to 3.4 min each on 16 vCPUs (AMD EPYC), summing to 7.7 min.", "r²SCAN relaxation in a fixed cell, 3 runs (54 atoms, 3×3×3 k-mesh, spin-polarised): from 56 s (10 steps) to 3.4 min (9 steps) on 16 vCPUs, summing to 7.8 min.", "r²SCAN relaxation in a fixed cell (54 atoms, 3×3×3 k-mesh, spin-polarised, 8 steps): 5 s on one H100 GPU.", "r²SCAN single point (54 atoms, 6×6×6 k-mesh, spin-polarised): 21 s on one H100 GPU.", "r²SCAN relaxation in a fixed cell, 3 runs (54 atoms, 3×3×3 k-mesh, spin-polarised): from 2.3 min (6 steps) to 2.6 min (5 steps) on 16 vCPUs (AMD EPYC), summing to 7.4 min.", "r²SCAN single point, 2 runs (54 atoms, 6×6×6 k-mesh, spin-polarised): 6.2 to 9.3 min each on 16 vCPUs (AMD EPYC).", "Together these used 10 vCPU-hours and 26 s of an H100.", "Its runs, timed or not, include those on the perfect crystal, but not any shared ones behind its elements' energies and its competing phases."]}}